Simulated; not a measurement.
{"formula": "Al2W3O12", "space_group": "Pbcn", "property": "the electronic and static permittivities, Born charges and optical vibrations at Γ", "method": {"name": "the dielectric response, starting from the crystal as relaxed in PBEsol", "program": "our DFT code", "run_in": "PBEsol", "as_run": ["Our DFT code calculated the response to a field and the vibrations at Γ by perturbation theory in PBEsol, for the relaxed crystal."], "by_quantity": ["birefringence: PBEsol, of the electrons alone, at long wavelengths; in size", "refractive index: PBEsol, of the electrons alone, at long wavelengths"], "in_general": "Perturbation theory gives the electronic permittivity and, except in most magnets, the Born charges. Where it can't take the ground state's functional, another stands in. Harmonic vibrations give the ions' part. Against measurements, r²SCAN's electronic permittivity was typically 5% off (HSE06's 2%), at worst 31% high or 66% low, and the top frequency 3%. Across 120 crystals, r²SCAN's static permittivity was typically 4% off below 20, and 21% above. Our DFT code gives the electrons' response and force constants. A repeat uses VASP. Our own scripts take slopes where runs give only forces or Berry phases, impose symmetry and sum rules, find the modes, and apply Gonze and Lee's formulas."}, "notes": ["Our DFT code calculated the response to a field and the vibrations at Γ by perturbation theory in PBEsol, for the relaxed crystal."], "values": {"electronic_permittivity": 2.99, "static_permittivity": 6.0, "refractive_index": 1.728, "birefringence": 0.02, "lowest_optical_vibration_at_Γ_in_cm⁻¹": 31, "highest_vibration_at_Γ_without_the_longitudinal_shift_in_cm⁻¹": 1039, "highest_vibration_at_Γ_with_the_longitudinal_shift_in_cm⁻¹": 1040}, "structure": {"cell": {"a": 12.676, "b": 9.092, "c": 9.182}, "sites": [["Al", "8d", 0.1189, 0.2502, 0.0338], ["W", "4c", 0, 0.5244, 0.25], ["W", "8d", 0.1445, 0.1048, 0.3817], ["O", "8d", 0.0215, 0.1838, 0.4292], ["O", "8d", 0.0657, 0.364, 0.8793], ["O", "8d", 0.0948, 0.411, 0.1623], ["O", "8d", 0.1389, 0.0882, 0.9094], ["O", "8d", 0.168, 0.1384, 0.1938], ["O", "8d", 0.245, 0.1834, 0.4914]], "relaxed_in": "PBEsol", "starting_structure": "a calculated one from the Materials Project"}, "notes_on_the_results": {"notes": ["Electronic permittivity ε∞, with the ions held: 2.95 along a, 3.02 along b and 2.99 along c, with a mean of 2.99. Well below the gap and above the vibrations, the mean gives a refractive index of 1.728, and the birefringence is 0.020.", "Born charges in e, as means over directions, with their range over an element's sites: Al +4.30, W +3.52 to +3.62, O −1.73 to −1.54.", "Static permittivity, with the ions free and the cell held: 5.79 along a, 6.11 along b and 6.09 along c, with a mean of 6.00. Of the 3.01 that the ions add to the mean, 0.45 comes from the vibration at 426 cm⁻¹ (kinetic energy 72% Al and 25% O), 0.40 from that at 426 cm⁻¹ (71% Al and 25% O) and 0.34 from that at 417 cm⁻¹ (69% Al and 26% O). The lowest vibration that adds 0.1 or more is at 338 cm⁻¹ (89% O), and adds 0.10. The polar vibrations' mean frequency, weighted by what each adds and taken over inverse squares, is 375 cm⁻¹. That leaves out those under 117 cm⁻¹, which together add only 0.09.", "Optical vibrations at Γ, without the longitudinal shift, run from 31 to 1039 cm⁻¹, and number 201. The lowest one's kinetic energy is 82% O and 18% W, and the highest one's 100% O. With the field that a long polar wave brings, the highest frequency in any direction is 1040 cm⁻¹."]}, "run_times": {"this_calculation": ["Our DFT code, PBEsol DFPT Γ-point phonons, permittivity and Born charges with their ground state (68 atoms, 8 k-points, further k-points of its own for the field's response): 3.3 min on 16 vCPUs (AMD EPYC)."]}}